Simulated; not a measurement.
{"formula": "Sr3Sc2O5Te", "space_group": "P4/mmm", "property": "elastic stiffness", "method": {"name": "r²SCAN, from the stresses under strains of about 1% with the atoms relaxed, at 0 K", "program": "dft", "known_error": "In our tests of r²SCAN on semiconductors and insulators without moments, the bulk modulus was typically 6% from the measured one (167 crystals), and the shear modulus 4%, mostly too high (57)."}, "notes": ["The constants are the independent ones, in Voigt's notation, with x along a and y in the plane of a and b.", "The first three moduli are a polycrystal's, as Hill's means of Reuss's and Voigt's bounds, and they give the sound speeds and the Debye temperature. The hydrostatic bulk modulus is a single crystal's, in the limit of zero pressure. The minimum conductivity is Cahill's estimate of what vibrations alone would carry in the same solid fully disordered, at high temperature, and isn't the crystal's.", "An elastically stable crystal can still have unstable vibrations.", "The values leave out spin–orbit coupling.", "The remaining notes are on the crystal's structure and ground state.", "The gap in r²SCAN is typically 20 to 30% too narrow, by our tests."], "structure": {"cell": {"a": 4.129, "c": 11.179}, "sites": [["Sr", "1a", 0, 0, 0], ["Sr", "2g", 0, 0, 0.3307], ["Sc", "2h", 0.5, 0.5, 0.1757], ["O", "1c", 0.5, 0.5, 0], ["O", "4i", 0, 0.5, 0.1974], ["Te", "1d", 0.5, 0.5, 0.5]], "relaxed_in": "r²SCAN", "starting_structure": "a calculated one, made by putting other elements into a structure from the Materials Project or the Crystallography Open Database and relaxing it with the learned potential PET-OMat"}, "values": {"bulk_modulus_GPa": 88.9, "shear_modulus_GPa": 49.4, "young_modulus_GPa": 125, "poisson_ratio": 0.27, "elastically_stable": true, "elastic_constants_GPa": {"C11": 176, "C12": 95.7, "C13": 46.3, "C33": 113, "C44": 42.3, "C66": 80.8}, "density_g_per_cm3": 4.88, "hydrostatic_bulk_modulus_GPa": 84.4, "bulk_modulus_bounds_GPa": [84.4, 93.5], "shear_modulus_bounds_GPa": [47.3, 51.5], "universal_anisotropy_index": 0.56, "bulk_over_shear_modulus": 1.8, "young_moduli_along_x_y_z_GPa": [120, 120, 96.8], "linear_compressibilities_along_x_y_z_per_TPa": [2.52, 2.52, 6.81], "longitudinal_sound_speed_km_per_s": 5.63, "transverse_sound_speed_km_per_s": 3.18, "mean_sound_speed_km_per_s": 3.54, "debye_temperature_K": 407, "minimum_lattice_thermal_conductivity_W_per_m_K": 1.0}, "ground_state": {"method": "r²SCAN", "program": "dft", "energy_above_hull_meV_per_atom": 14, "magnetic_order": "none"}, "run_times": {"this_property": ["r²SCAN relaxation in a fixed cell for the elastic constants, 2 runs (11 atoms, 100 k-points, 5 steps): 13 s each on 16 vCPUs (AMD EPYC).", "r²SCAN relaxation in a fixed cell for the elastic constants, 3 runs (11 atoms, 100 k-points): from 11 s (1 step) to 29 s (5 steps) on 4 vCPUs (AMD EPYC), summing to 60 s.", "Together these used 11 vCPU-minutes."]}}